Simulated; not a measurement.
{"formula": "CsBr2F", "space_group": "P4/mmm", "property": "large polarons", "method": {"name": "r²SCAN+rVV10, by Fröhlich's model and Feynman's solution of it, from the band masses, the Born charges and the vibrations at Γ, with the response to a field in r²SCAN", "program": "dft", "known_error": "In our tests on six simple semiconductors and halides, the electrons' coupling lay within 20% of the value that follows from measurements in five (listed by Devreese, arXiv:cond-mat/0004497) and was half of it in CuCl (whose measured phonon we took from memory), and holes, edges of d or f bands and compounds of Pb, Bi or Po weren't tested."}, "notes": ["Spin–orbit coupling is left out. Where an edge is made of the levels of Br, other than s levels, it can change that carrier's mass severalfold, and the other values change with the mass.", "Masses are in electron masses, at the polar phonons' energy from each band edge, and α is the Fröhlich coupling. The model leaves out short-range forces, which can trap a carrier whatever its α.", "The remaining notes are on the crystal's structure and ground state.", "The gap of a halide in r²SCAN+rVV10 is typically 25 to 35% too narrow, by our tests."], "caution": "Some of these results are doubtful; see the notes after them.", "values": {"electron_frohlich_coupling": null, "electron_polaron_binding_meV": null, "electron_polaron_mass_m_e": null, "hole_frohlich_coupling": null, "hole_polaron_binding_meV": null, "hole_polaron_mass_m_e": null, "mean_longitudinal_polar_phonon_meV": null}, "structure": {"cell": {"a": 4.199, "c": 7.296}, "sites": [["Cs", "1a", 0, 0, 0], ["Br", "2h", 0.5, 0.5, 0.3378], ["F", "1c", 0.5, 0.5, 0]], "relaxed_in": "r²SCAN+rVV10", "starting_structure": "a calculated one from the Materials Project"}, "ground_state": {"method": "r²SCAN+rVV10", "program": "dft", "energy_above_hull_meV_per_atom": 11, "magnetic_order": "none"}, "notes_on_the_results": {"notes": ["A vibration at Γ is too near zero to tell whether the crystal would distort. It lies at 34i cm⁻¹, and its kinetic energy is 94% F.", "ε∞ is 3.40. What follows is for the undistorted crystal, and leaves out any vibration that stays imaginary with the long wave's own field. By the others, 1/ε∞ − 1/ε₀, as a mean over directions, is 0.353. The longitudinal polar modes that screen most lie between 3 and 34 meV. One mean stands for them only roughly. Of all this, only ε∞ counts as a value.", "Electrons, at Z: the conductivity mass is 0.40, and α uses ⟨√m⟩² = 0.66. Summed over the polar modes, α is 13.66, and with a mean phonon of 11 meV the length √(ħ/2mω) is 23.3 Å. The polaron is bound by 240 meV, and its mass is 240. By direction and band, the masses run from about 0.15 to 2.3 or more, so one mass stands for them only roughly. The polaron's binding and mass are unsure, since so strongly coupled a carrier may well trap itself and hop, which a large polaron's model doesn't describe. None of these numbers for the electrons counts as a value, since the crystal may distort.", "Holes, at R: the conductivity mass is 1.9, and α uses ⟨√m⟩² = 2.2. Summed over the polar modes, α is 20.90, and with a mean phonon of 13 meV the length √(ħ/2mω) is 11.6 Å. The polaron is bound by 622 meV, and its mass is 11000. With the band's anisotropy, the coupling is taken to add to the polaron's mass as α = 23.84 would in a round band. By direction and band, the masses run from about 1.1 to 9.1 or more, so one mass stands for them only roughly. The polaron's binding and mass are unsure, since so strongly coupled a carrier may well trap itself and hop, which a large polaron's model doesn't describe. None of these numbers for the holes counts as a value, since the crystal may distort."]}, "run_times": {"this_property": ["r²SCAN+rVV10 finite-difference Γ-point phonons with their ground state (4 atoms, 128 k-points): 11 s on 16 vCPUs (AMD EPYC).", "r²SCAN DFPT permittivity and Born charges with their ground state (4 atoms, 128 k-points, 864-point k-mesh for the density and further k-points of its own for the field's response): 61 s on 4 vCPUs (AMD EPYC).", "r²SCAN+rVV10 single point with band energies, 2 runs (4 atoms, 64 k-points): 6 s (bands at 49 k-points) and 7 s (bands at 56 k-points) on 4 vCPUs (AMD EPYC).", "Together these used 7.9 vCPU-minutes."]}}